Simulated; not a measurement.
{"material": "amorphous Fe₆₈B₂₇Ga₅", "nominal_atomic_percent": {"B": 27.0, "Fe": 68.0, "Ga": 5.0}, "how_its_cells_were_made": "The learned potential PET-OMat-S 1.0 cooled 4 melts of about 100 atoms (starting temperature 2400 to 2600 K) at 66 to 73 K/ps, with its pressure corrected to DFT's, to 45% of their starting temperature, and then to 300 K in a few ps. VASP, in r²SCAN at one k-point, with collinear spin from a ferromagnetic start, then relaxed each glass's atoms and volume at 0 K. So fast a quench leaves more disorder than a real glass has, and the composition may really crystallise or unmix.", "cell": "Number 4 of 4. One cell's values scatter about the glass's.", "atoms_in_the_cell": {"B": 27, "Fe": 68, "Ga": 5}, "structure": {"method": "A learned potential's quench, relaxed in r²SCAN by VASP.", "cubic_cell_side_angstrom": 10.059, "positions_angstrom": {"B": [[2.97, 9.16, 6.84], [5.43, 4.4, 6.85], [2.88, 6.48, 9.46], [7.88, 3.89, 4.68], [9.18, 1.22, 3.57], [4.16, 7.43, 0.34], [8.25, 9.66, 8.42], [7.54, 5.84, 8.36], [7.75, 8.54, 2.83], [5.32, 0.55, 5.76], [3.56, 4.36, 1.87], [9.86, 5.34, 3.11], [3.35, 1.38, 9.12], [0.55, 0.17, 0.01], [5.96, 8.39, 7.55], [1.74, 2.77, 1.48], [6.93, 8.15, 5.93], [9.05, 9.31, 6.88], [8.01, 6.66, 5.89], [1.25, 2.48, 3.22], [7.45, 6.96, 2.22], [1.21, 5.98, 6.11], [0.59, 4.25, 9.09], [3.61, 8.47, 1.62], [0.49, 8.54, 4.24], [5.6, 3.29, 0.35], [8.75, 6.66, 9.37]], "Fe": [[4.22, 9.82, 0.17], [2.0, 8.3, 0.15], [1.85, 8.35, 2.62], [4.06, 8.02, 8.29], [1.59, 4.48, 2.65], [5.78, 2.36, 6.69], [9.88, 4.18, 1.1], [7.9, 7.79, 7.73], [4.5, 0.32, 7.63], [3.22, 0.88, 5.4], [1.33, 0.39, 3.69], [7.02, 10.06, 6.75], [2.47, 8.55, 4.97], [7.6, 2.87, 0.77], [9.85, 9.35, 2.05], [3.96, 9.97, 3.17], [0.96, 9.73, 6.29], [1.38, 6.48, 4.05], [8.76, 9.61, 4.68], [3.35, 6.26, 5.82], [5.99, 6.98, 9.33], [1.54, 4.1, 5.11], [8.03, 8.24, 0.53], [6.04, 6.36, 6.75], [4.1, 5.62, 8.0], [8.08, 2.0, 5.53], [6.27, 4.24, 8.71], [7.61, 4.38, 6.68], [7.36, 5.53, 0.61], [5.91, 4.57, 4.76], [9.96, 7.61, 6.01], [4.0, 3.23, 8.38], [7.47, 2.45, 3.16], [4.8, 8.61, 5.82], [8.95, 7.16, 3.82], [4.59, 5.13, 0.2], [9.97, 8.44, 8.9], [7.78, 5.0, 2.93], [5.46, 6.08, 2.18], [9.87, 0.87, 7.97], [3.23, 2.48, 3.15], [9.94, 1.76, 1.66], [5.52, 3.73, 2.29], [8.69, 4.24, 9.08], [9.62, 5.87, 7.56], [0.79, 6.2, 9.64], [2.28, 4.43, 0.13], [6.32, 9.65, 4.14], [9.44, 5.19, 5.19], [8.59, 0.75, 10.03], [1.19, 2.26, 9.51], [2.14, 2.02, 7.24], [1.97, 4.72, 7.62], [2.21, 0.58, 1.27], [1.83, 7.41, 7.6], [3.71, 2.56, 0.72], [5.55, 1.25, 1.67], [5.62, 1.63, 9.22], [2.08, 9.97, 8.55], [6.42, 9.49, 9.34], [5.85, 8.55, 1.77], [9.55, 3.34, 3.64], [3.69, 5.0, 3.77], [9.74, 6.77, 1.56], [6.52, 7.1, 4.21], [0.49, 1.8, 5.26], [7.7, 0.35, 2.11], [2.76, 6.35, 1.61]], "Ga": [[4.11, 7.46, 3.65], [5.36, 1.99, 4.15], [7.73, 2.15, 8.12], [9.96, 3.31, 7.06], [3.69, 3.52, 5.83]]}}, "density": {"method": "The volume that VASP's r²SCAN gave after the learned potential's quench.", "known_error": "Against 31 measured amorphous metals it was 3% high on average, and its root-mean-square error in a change was 9%.", "g_per_cm3": 7.24}}